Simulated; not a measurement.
{"formula": "DyMn2Si2", "space_group": "I4/mmm", "property": "Bader charges", "method": {"name": "r²SCAN, with Bader's analysis of the density", "program": "our DFT code", "known_error": "In our tests on ten compounds of lanthanides with 4f in the core, our DFT code's charge on the lanthanide was 0.03 to 0.08 e higher than VASP's, and no other element's differed by more."}, "notes": ["A Bader charge is not an oxidation state: in a salt it's usually smaller, and in an alloy it also counts how the atoms share the space.", "Our own script averages the atoms' charges, and gives any maximum of the density on a bond between two like atoms of a non-metal or metalloid to those atoms.", "Electrons between the atoms, as in an electride, count as an atom's unless the density has a maximum there.", "The remaining notes are on the crystal's structure and ground state.", "Dy is calculated as trivalent, with its 4f electrons held in the core, so their moment and levels are left out. Its PAW file is pslibrary's, regenerated with an added f projector that was set by agreement with VASP.", "r²SCAN can give a metal moments that are too large, or that the real one lacks, and can choose the wrong order."], "structure": {"cell": {"a": 3.876, "c": 10.464}, "sites": [["Dy", "2a", 0, 0, 0], ["Mn", "4d", 0, 0.5, 0.25], ["Si", "4e", 0, 0, 0.3825]], "relaxed_in": "r²SCAN", "starting_structure": "a calculated one from the Materials Project"}, "values": {"mean_charges_e": {"Dy": 1.57, "Mn": 0.14, "Si": -0.93}, "mean_basin_volumes_Å3": {"Dy": 15.7, "Mn": 13.1, "Si": 18.4}}, "ground_state": {"method": "r²SCAN", "program": "our DFT code", "energy_above_hull_meV_per_atom": 0, "magnetic_order_without_4f_moments": "antiferromagnetic"}, "run_times": {"this_property": ["Our DFT code, r²SCAN single point with Bader charges (10 atoms, 588 k-points, spin-polarised): 13 s on 16 vCPUs (AMD EPYC)."]}}